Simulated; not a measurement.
{"formula": "BaTiSi3O9", "space_group": "P-6c2", "property": "the elastic constants, and the bulk, shear and Young's moduli", "method": {"name": "small strains, starting from the crystal as relaxed in LDA", "program": "our DFT code", "run_in": "LDA", "as_run": ["Our DFT code strained the relaxed crystal, in LDA."], "in_general": "The cell is strained slightly along each independent direction, its atoms are relaxed, and the elastic constants are read from the stresses, in the ground state's own method and magnetic order. The moduli are Hill's means for a dense polycrystal at 0 K. They say how a perfect crystal gives at first, and nothing of when it yields or breaks. Our DFT code, VASP or ABINIT gives the forces and stresses, and our own scripts fit the constants to them. Outside our DFT code they also relax the atoms, and they correct VASP's stress for its cutoff."}, "notes": ["Our DFT code strained the relaxed crystal, in LDA."], "structure": {"cell": {"a": 6.557, "c": 9.746}, "sites": [["Ba", "2a", 0, 0, 0], ["Ti", "2c", "1/3", "2/3", 0], ["Si", "6k", 0.444, 0.0424, 0.25], ["O", "6k", 0.4098, 0.2738, 0.25], ["O", "12l", 0.0993, 0.4173, 0.1125]], "relaxed_in": "LDA", "starting_structure": "a measured one from the Crystallography Open Database"}, "values": {"bulk_modulus_in_GPa": 125, "shear_modulus_in_GPa": 60, "Young's_modulus_in_GPa": 155}, "notes_on_the_results": {"notes": ["Elastic constants in GPa (atoms relaxed under strains of about 1%, x along a and y in the plane of a and b): C₁₁ = 197, C₁₂ = 74.7, C₁₃ = 90.9, C₃₃ = 228, C₄₄ = 58.6.", "A polycrystal, by Hill's mean: bulk modulus 125 GPa, shear modulus 60.0 GPa, Young's modulus 155 GPa, Poisson's ratio 0.29."]}, "run_times": {"this_calculation": ["Our DFT code, LDA relaxation in a fixed cell for the elastic constants, 5 runs (28 atoms, 75 k-points): from 11 s (5 steps) to 42 s (6 steps) on 16 vCPUs (AMD EPYC), summing to 2.0 min."]}}